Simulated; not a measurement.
{"formula": "Cu2MgSiTe3S", "space_group": "Cm", "property": "band gap", "method": {"name": "HSE06, without phonons or spin–orbit coupling, but for the values that name the coupling", "program": "dft", "known_error": "In our tests on 80 compounds of Cu or Ag, HSE06 missed the measured gap by 0.35 eV on average, and was usually too narrow."}, "notes": ["The change that spin–orbit coupling makes to the gap is from HSE06 made self-consistent with it.", "Coordinates of k are in the reciprocal axes of the conventional cell."], "structure": {"cell": {"a": 8.384, "b": 8.391, "c": 6.968, "beta": 125.8}, "sites": [["Cu", "4b", 0, 0.225, 0], ["Mg", "2a", 0.4545, 0, 0.4455], ["Si", "2a", 0.0048, 0, 0.4664], ["Te", "2a", 0.6314, 0, 0.2041], ["Te", "4b", 0.1253, 0.2365, 0.7413], ["S", "2a", 0.0916, 0, 0.2256]], "relaxed_in": "r²SCAN+rVV10", "starting_structure": "a calculated one from the Open Quantum Materials Database"}, "values": {"band_gap_eV": 1.72, "gap_type": "indirect", "valence_top_at": "Γ", "conduction_bottom_at": "zone-boundary point k = (1, 0, −0.5)", "least_direct_gap_eV": 1.76, "least_direct_gap_at": "Γ", "band_gap_with_spin_orbit_eV": 1.6, "gap_type_with_spin_orbit": "indirect, but nearly direct", "least_direct_gap_with_spin_orbit_eV": 1.63}, "ground_state": {"method": "r²SCAN+rVV10", "program": "dft", "energy_above_hull_meV_per_atom": 87, "band_gap_eV": 1.18, "band_gap_with_spin_orbit_eV": 1.1, "magnetic_order": "none"}, "run_times": {"this_property": ["HSE06 single point with band energies (8 atoms, 75 k-points, bands at 5 k-points): 39 s on 16 vCPUs (AMD EPYC).", "HSE06 single point (8 atoms, 16 k-points): 7 s on 16 vCPUs (AMD EPYC).", "HSE06+SOC single point (8 atoms, 16 k-points): 40 s on 16 vCPUs (AMD EPYC).", "Together these used 23 vCPU-minutes."]}}